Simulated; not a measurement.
{"step": "MoHF5* → MoF5* + H*", "face": "Mo(110)", "about": "Part of a network of reactions for the thermal atomic layer deposition of Mo on itself. The slab was cut from the crystal at rev-vdW-DF2's lattice (a = 3.149 Å), and is 6.7 Å thick, with its lowest 50% of atoms held. In rev-vdW-DF2's tests of this slab with Cl, CO and an adatom, a finer k-mesh than the energies' moved an energy of adsorption by up to 0.03 eV (1.5%), a wider cell (where the site was the same) by 0.02 eV (0.8%), and more held layers by 0.02 eV (0.9%), where the percentages are of those energies' mean size. ", "method": "Plane-wave PAW DFT in our DFT code. rev-vdW-DF2 made the structures and vibrations, from starts that learned potentials proposed, and r²SCAN+rVV10, optB88-vdW and RPBE are single points on those structures. optB88-vdW is close kin to rev-vdW-DF2, so their agreement shows little, and RPBE has no dispersion, so it binds large fragments too weakly. A star marks what is adsorbed. Each fragment is alone in its cell on a clean face, where a film that grows is crowded and rough. Energies are electronic, with no zero-point energy unless they say so. The slab is Mo64, with its lowest 32 atoms held, in a cell of 1.12 nm² by 25 Å, with a dipole correction. Its k-mesh is 2×2 shifted for structures and 3×3 for energies, which are extrapolated from a Gaussian smearing of 0.2 eV. Each energy had a search for lower electronic states. rev-vdW-DF2's also tested for a magnet, and the other methods have spin only where it found one. Wavenumbers are with the slab held still, so by the reduced mass the stretch of a bond to one of its atoms is too low, by up to about half where that atom is much the lighter. Reactants and products are each at their lowest found, and apart, from runs that aren't among those timed here. For a metal complex that any cycle doses, a whole silane, H2, O2, O3 and N2O, that is only among the forms in which it lands from the gas. Atoms count as bonded within 1.22 times the sum of their covalent radii plus 0.1 Å, and hollows of different stacking aren't told apart.", "search": "The learned potential PET-MAD began 54 scans and 120 guesses with the bonds half made, and refined the lowest, which it also tried at 72 other places. Another learned potential climbed from 32 copies of the lowest tops. DFT tried 3 of the lowest paths, and a lower one may exist. Moves between sites and conformers are taken to be faster than the step. One calculator jumped between all these structures, which is the likely cause of any warning on its trajectory's energy. This is a second and harder search, whose top is given in place of the first one's.", "known_errors": ["Against 15 barriers of small molecules on Ru, Rh, Ir and NiAl, derived from measurements (three are those of functionals that match molecular beams, one of them RPBE), the mean absolute error was 0.41 eV (46% of the mean size) in rev-vdW-DF2, 0.50 (55%) in r²SCAN+rVV10, 0.35 (39%) in optB88-vdW and 0.16 (18%) in RPBE. On average rev-vdW-DF2 put the 7 from the gas 0.56 eV (77%) too low, the 5 splittings on the surface 0.29 eV (31%) too low and the 3 recombinations 0.28 eV (22%) too high. In rev-vdW-DF2, 29 differences between them of over 0.2 eV (0.87 on average) were 58% off, and 86% had the right sign. So rev-vdW-DF2 missed our pass mark (0.2 eV and 25%, with differences under 50% off and 85% right in sign). RPBE met it. Trends between faces are barely tested. No measured case had a halogen, a precursor or a large ligand, or was on Mo or a silicide.", "In all 26 whole reactions that were checked against tabulated enthalpies (of metal halides, carbonyls and RuO₄), all four methods put the way from the gaseous precursor to the film too far uphill, by a mean 1.6 to 1.9 eV a molecule (47% to 57% of the mean size). Their spread doesn't show this error, and how it's shared among the steps is unknown.", "A random 162 steps were searched again on PET-MAD alone, about three times as hard and from another seed. In rev-vdW-DF2 its top was over 0.1 eV lower (about 14% of a typical barrier) in 24, and that much higher in 11. Only 10 of the lower ones were converged saddles that lead to the products, and those were at most 0.5 eV lower.", "As a test of the program alone, VASP made r²SCAN+rVV10 single points on the same structures for 1099 steps of smaller fragments without spin. Its barriers differed from our DFT code's by a mean 0.004 eV (0.6% of their mean size), and by at most 0.03."], "outcome": "The top is a saddle that was converged on DFT's forces, with a negative curvature along its mode. DFT relaxations from its two sides gave the structures before and after it. Those could stop at 0.05 eV/Å, so either may be a shelf and no true minimum. The saddle's mode hardly changes the reacting Mo–H distance, so it's mainly another motion, such as a turn, a slide or an approach to the slab.", "top_above_the_reactants_eV": {"r²SCAN+rVV10": 0.51, "optB88-vdW": 0.44, "RPBE": 0.47}, "reaction_energy_eV": {"rev-vdW-DF2": -0.84, "r²SCAN+rVV10": -0.86, "optB88-vdW": -0.87, "RPBE": -0.9, "range": "0.06 eV, 7% of their mean size (0.03 eV without RPBE)", "signs": "agree"}, "rates": {"about": "By transition-state theory, at kT/h over the highest in free energy of the top and the two sides, with no tunnelling, diffusion or count of equivalent paths. Where two fragments meet, a constant is per site, and is to be multiplied by both coverages. The adsorbate's atoms vibrate harmonically on a rigid slab, with imaginary modes and those under 50 cm⁻¹ raised to that, which understates the entropy of what is loosely bound.", "°C": [200, 300, 400], "forward": {"rev-vdW-DF2_zero_point_change_to_the_top_eV": 0.02, "rev-vdW-DF2_prefactor_over_the_top_at_300_°C_per_s": "8.4e+12", "log10_rate_constant_per_s": {"rev-vdW-DF2": [7.3, 8.3, 9.0], "r²SCAN+rVV10": [7.2, 8.2, 9.0], "optB88-vdW": [7.9, 8.8, 9.5], "RPBE": [7.7, 8.6, 9.3], "range": [0.7, 0.6, 0.5], "range_without_RPBE": [0.7, 0.6, 0.5]}}, "backward": {"rev-vdW-DF2_zero_point_change_to_the_top_eV": 0.06, "rev-vdW-DF2_prefactor_over_the_top_at_300_°C_per_s": "7.1e+12", "log10_rate_constant_per_s": {"rev-vdW-DF2": [-2.0, 0.6, 2.4], "r²SCAN+rVV10": [-2.4, 0.3, 2.2], "optB88-vdW": [-1.8, 0.8, 2.6], "RPBE": [-2.3, 0.4, 2.2], "range": [0.6, 0.5, 0.4], "range_without_RPBE": [0.6, 0.5, 0.4]}}}, "in_rev-vdW-DF2": {"apart": {"MoHF5*": "Mo to 4 Mo; F to 1 Mo (×4); H to 3 Mo", "MoF5*": "Mo to 4 Mo; F to 1 Mo (×4)", "H*": "H to 3 Mo"}, "along_the_path": {"before": {"eV_against_the_top_on_the_structures_mesh": -0.49, "parting_Mo1–H7_Å": 1.89, "bonded": "Mo to 4 Mo; F to 1 Mo (×4); H to 3 Mo"}, "top": {"eV_against_the_top_on_the_structures_mesh": 0.0, "parting_Mo1–H7_Å": 1.77, "bonded": "Mo to 4 Mo; F to 1 Mo (×4); H to 2 Mo"}, "after": {"eV_against_the_top_on_the_structures_mesh": -0.89, "parting_Mo1–H7_Å": 2.83, "bonded": "Mo to 4 Mo; F to 1 Mo (×4); H to 3 Mo"}}, "at_the_top": {"bonds_to_the_slab_Å": {"Mo1–Mo(s)": [2.68, 2.84, 2.98, 3.15], "F2–Mo(s)": [2.26], "F3–Mo(s)": [2.1], "F4–Mo(s)": [2.13], "F5–Mo(s)": [2.19], "H7–Mo(s)": [1.74, 1.79]}, "own_bonds_Å": {"Mo1–F2": 2.05, "Mo1–F3": 2.06, "Mo1–F4": 2.04, "Mo1–F5": 2.05, "Mo1–F6": 1.89, "Mo1–H7": 1.77}, "bader_charge_e": -1.82, "bader_charges_e": {"Mo1": 1.89, "F2": -0.67, "F3": -0.67, "F4": -0.67, "F5": -0.68, "F6": -0.59, "H7": -0.43}, "work_function_eV": {"clean": 4.84, "with_it": 5.86}, "d_band_centre_of_the_bonded_atoms_when_clean_eV": -0.21, "moment_of_the_cell_μB": 0.84, "largest_move_of_a_slab_atom_Å": 0.3, "wavenumbers_cm-1": "513i 74 81 96 126 144 160 168 188 212 250 270 318 335 429 437 448 466 618 1664 1980", "structure_Å": "Mo1 0.00 0.00 2.18; F2 1.59 -1.28 2.35; F3 -1.67 1.22 2.22; F4 -1.16 -1.68 2.17; F5 1.04 1.77 2.25; F6 -0.24 -0.02 4.06; H7 1.16 0.05 0.84; Mo(s) -0.96 -1.36 0.08; Mo(s) -1.73 1.28 0.12; Mo(s) 1.92 -1.39 0.11; Mo(s) 1.00 1.61 0.07"}}, "run_times": ["a search for a fragment's poses with the learned potential PET-MAD (71 atoms): 2,627 s on 16 vCPUs (AMD EPYC).", "a search for a step's saddles with the learned potential PET-MAD (71 atoms): 2,343 s on 16 vCPUs (Intel Xeon).", "rev-vdW-DF2 search for a saddle and its ends in our DFT code, with the learned potential PET-MAD choosing the steps, 2 runs (71 atoms): 606 to 1,280 s each on 16 vCPUs (AMD EPYC).", "rev-vdW-DF2 relaxation of a slab in our DFT code (64 atoms): 29 s on 16 vCPUs (AMD EPYC).", "rev-vdW-DF2 single point on a slab in our DFT code, with a search for lower electronic states, 3 runs (64 to 71 atoms): 20 to 281 s each on 16 vCPUs (AMD EPYC).", "r²SCAN+rVV10 single point on a slab in our DFT code, with a search for lower electronic states, 2 runs (64 to 71 atoms): 166 to 806 s each on 16 vCPUs (AMD EPYC, Intel Xeon).", "optB88-vdW single point on a slab in our DFT code, with a search for lower electronic states, 2 runs (64 to 71 atoms): 41 to 690 s each on 16 vCPUs (AMD EPYC, Intel Xeon).", "RPBE single point on a slab in our DFT code, with a search for lower electronic states, 2 runs (64 to 71 atoms): 45 to 269 s each on 16 vCPUs (AMD EPYC).", "searches for saddles and their ends with a learned potential, and not DFT (71 atoms): 11 s on one shared H100.", "rev-vdW-DF2 force constants of an adsorbate by finite differences in our DFT code, 2 runs (71 atoms): 346 to 520 s each on 16 vCPUs (AMD EPYC)."]}